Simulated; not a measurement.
{"formula": "Bi2Se3", "space_group": "R-3m", "property": "relaxed structure and ground state", "method": {"name": "PBEsol", "program": "VASP 6.6.1", "in_general": "The crystal is relaxed with density functional theory in VASP, a plane-wave PAW code, using PBEsol, a GGA functional, with spin. DFT starts from a learned potential's guess (PET-MAD or PET-OMat) where that lies near the starting structure, and from the starting structure too where the guess goes far. A few collinear magnetic orders are tried wherever a moment survives, and the relaxation keeps the starting symmetry unless such an order lowers it. All this is at 0 K, for perfectly ordered crystals, without zero-point energy, spin–orbit coupling, a Hubbard U or long-range dispersion forces. VASP gives the energies, forces and stresses, and our own optimiser moves the atoms and the cell, with the stress corrected for the finite cutoff.", "caveats": ["Spin–orbit coupling, which is left out, may narrow or close this gap. In our tests on 266 insulators with bismuth, pooled over methods from PBE and r²SCAN to hybrids and G₀W₀, it took 0.45 eV off the gap in the median, and up to 1.7."]}, "values": {"volume_Å3_per_atom": 28.13, "density_g_per_cm3": 7.73, "formation_energy_eV_per_atom": -0.372, "band_gap_eV": 0.1, "least_direct_gap_eV": 0.1, "magnetic_order": "none"}, "structure": {"cell": {"a": 4.132, "c": 28.539}, "sites": [["Bi", "6c", 0, 0, 0.4004], ["Se", "3a", 0, 0, 0], ["Se", "6c", 0, 0, 0.2113]], "relaxed_in": "PBEsol", "starting_structure": "a measured one from the Crystallography Open Database", "before_relaxation": {"space_group": "R-3m", "cell": {"a": 4.143, "c": 28.636}, "sites": [["Bi", "6c", 0, 0, 0.4008], ["Se", "3a", 0, 0, 0], ["Se", "6c", 0, 0, 0.2117]]}}, "measured": ["Measured at an unlisted temperature: a = 4.143 Å and c = 28.636 Å (Nakajima, Journal of Physics and Chemistry of Solids, 1963; COD 9011965). The relaxed volume is 0.9% smaller. In the measured cell, the relaxed fractional coordinates put every atom within 0.02 Å of its measured place."], "notes_on_the_results": {"notes": ["Relaxed Bi₂Se₃: space group R-3m, 5 atoms in the primitive cell, 28.13 Å³ per atom, 7.73 g/cm³", "Neighbours: Bi has 6 Se (3 at 2.86 and 3 at 3.06 Å) [BiSe₆ octahedron, angles 85 to 93°]. Se1 has 6 Bi at 3.06 Å. Se2 has 3 Bi at 2.86 Å.", "The strongest bonds, judged by their lengths, form layers, and the shortest contact between those is Se–Se at 3.49 Å.", "Formation energy: −0.372 eV per atom, from rhombohedral Bi (space group R-3m) and trigonal Se (space group P3_121).", "Magnetism: no moments survive from a start with parallel spins.", "Band gap (PBEsol): 0.10 eV, direct, at Γ. Spin–orbit coupling, which is left out, may narrow or close this gap. In our tests on 266 insulators with bismuth, pooled over methods from PBE and r²SCAN to hybrids and G₀W₀, it took 0.45 eV off the gap in the median, and up to 1.7."]}, "run_times": {"this_calculation": ["VASP, PBEsol single point (5 atoms, 49 k-points, spin-polarised, light settings): 14 s on 16 vCPUs (AMD EPYC).", "The learned potential PET-OMat, finite-difference Hessian to precondition DFT's relaxation, 2 runs (5 atoms): 8 to 10 s each on 4 vCPUs.", "VASP, PBEsol relaxation, 2 runs (5 atoms): 45 s (196 k-points, 3 steps) and 72 s (100 k-points, 6 steps) on 16 vCPUs.", "VASP, PBEsol single point with band energies (5 atoms, 196 k-points, bands at 121 k-points): 39 s on 16 vCPUs (AMD EPYC).", "Together these used 47 vCPU-minutes."]}}